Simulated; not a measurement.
{"material": "amorphous Si₇₉B₁₃Mg₈ oxynitride with 59% N", "family": "silicate glasses and oxynitrides", "design": {"base": "Si", "second": "B", "second_percent": 13, "third": "Mg", "third_percent": 8, "fourth": null, "fourth_percent": 0, "nitrogen": 59}, "nominal_atomic_percent": {"B": 5.34, "Mg": 3.29, "N": 34.74, "O": 24.14, "Si": 32.48}, "method": "One cell of this glass, which learned potentials quenched from the melt and DFT then relaxed. One cell's values scatter about the glass's. Springs kept the hot anions from pairing. So fast a quench leaves more disorder than a real glass has, and the composition may really crystallise or unmix. VASP then calculated the cells in r²SCAN+rVV10 at one k-point, without spin. A cell counts as relaxed if no force is over 0.15 eV/Å. A learned potential proposes how the ions follow a strain or a field, and directions in which it slides are pinned. That can leave one cell's modulus a fifth too high. The moduli are Voigt's averages, an upper bound. Neighbours are counted within 1.32 times the cation's usual distance to its three nearest anions, and their means are over the cations. The mean bond length averages each kind of bond's median. The formation energy is from the elements' crystals and molecules, whose runs had their own cutoff and k-meshes, with no correction. The electrons' responses are plain r²SCAN's. The spectrum is of independent electrons on a finer mesh, with the empty bands raised by HSE06's shift. Tauc's line is fitted where α is 30,000 to 200,000 per cm, and no gap is given where it ends well below the cells' lowest transitions. The index is at 633 nm, from ε∞ in a finite field, with that spectrum's dispersion.", "check_against_measurements": {"summary": "Against measurements on dense films and bulk glasses of oxides and oxynitrides, this method's mean error, and its root-mean-square error in a change, were: density 1% low and 5% (45 cases); Young's modulus 18% low and 21% (29 cases); index 1% high and 3% (34 cases); dielectric constant κ 3% low and 37% (76 cases); Tauc gap 13% low and 23% (31 cases, and 1 with no value). Over amorphous materials of all sorts, they were 1% high and 2% for 50 bond lengths, and 1% high and 13% for 53 coordination numbers. No formation energy or thermal conductivity was compared.", "properties": {"density": {"bar": "met", "least_change_taken_as_resolved": "12%"}, "Young's modulus": {"bar": "missed, with an error in a change of 21% (23% among films), against a bar of 11% and 64% for predicting no change", "least_change_taken_as_resolved": "26%"}, "refractive index": {"bar": "missed, with an error in a change of 4.1% among films, against a bar of 3.5% and 19% for predicting no change", "least_change_taken_as_resolved": "7%"}, "dielectric constant κ": {"bar": "missed, with an error in a change of 37% (45% among films), against a bar of 15% and 90% for predicting no change", "least_change_taken_as_resolved": "57%"}, "Tauc gap": {"bar": "missed, with an error in a change of 23%, against a bar of 9% and 39% for predicting no change", "least_change_taken_as_resolved": "26%"}, "mean bond length": {"bar": "missed, with an error in a change of 2.7% among films, against a bar of 2% and 22% for predicting no change", "least_change_taken_as_resolved": "4%"}, "mean coordination number": {"bar": "missed, with an error in a change of 13% (15% among films), against a bar of 10% and 69% for predicting no change", "least_change_taken_as_resolved": "17%"}}}, "caution": "Some of these results are doubtful; see the notes after them.", "atoms_in_the_cell": {"B": 5, "Mg": 3, "N": 35, "O": 24, "Si": 33}, "density_g_per_cm3": 2.724, "youngs_modulus_gpa": 176.943, "mean_coordination": 3.951, "mean_bond_length_angstrom": 1.717, "formation_energy_ev_per_atom": -1.71, "bulk_modulus_gpa": 120.352, "shear_modulus_gpa": 70.497, "failures": [], "structure_from_the_learned_potential": {"cubic_cell_side_angstrom": 10.563, "positions_angstrom": {"B": [[9.003, 3.315, 7.968], [6.103, 7.846, 4.978], [9.512, 9.768, 10.145], [4.146, 5.794, 5.491], [7.921, 3.046, 1.136]], "Mg": [[8.099, 9.491, 5.133], [7.61, 9.434, 8.384], [7.608, 7.926, 0.555]], "N": [[1.565, 0.575, 7.823], [2.604, 3.261, 6.939], [4.342, 7.882, 2.333], [1.928, 3.319, 1.436], [5.188, 3.034, 8.396], [4.307, 2.593, 2.872], [10.271, 2.624, 7.63], [6.395, 5.349, 8.622], [1.386, 9.196, 2.646], [2.075, 3.484, 9.238], [3.653, 1.228, 9.04], [5.428, 6.515, 5.103], [5.916, 0.978, 10.391], [0.127, 4.986, 0.022], [7.928, 1.689, 1.681], [4.264, 5.022, 2.082], [6.625, 4.124, 6.046], [3.703, 9.395, 9.529], [7.017, 8.144, 3.769], [8.977, 4.618, 8.565], [3.358, 9.552, 6.544], [6.082, 8.974, 5.783], [4.56, 6.788, 10.329], [7.152, 3.489, 10.552], [0.777, 5.284, 7.65], [1.21, 10.061, 5.219], [4.002, 4.473, 4.883], [9.325, 0.071, 3.781], [1.033, 7.892, 6.822], [8.165, 10.049, 10.313], [8.662, 4.134, 1.871], [8.266, 5.707, 4.345], [3.37, 1.501, 5.256], [10.113, 10.042, 8.82], [4.296, 10.071, 3.35]], "O": [[7.743, 2.756, 7.921], [4.386, 3.197, 0.165], [1.623, 3.307, 4.246], [4.888, 7.593, 7.761], [2.084, 7.927, 0.502], [9.319, 6.768, 2.114], [8.874, 8.878, 6.89], [2.466, 6.964, 8.801], [8.515, 2.744, 4.099], [6.859, 7.907, 9.334], [6.555, 9.712, 1.705], [9.742, 8.199, 4.2], [3.147, 6.203, 6.357], [2.702, 7.892, 4.477], [6.504, 6.662, 1.58], [6.442, 4.347, 3.543], [10.169, 9.076, 0.595], [0.114, 2.017, 10.08], [10.002, 7.301, 8.811], [1.647, 10.505, 0.078], [5.731, 10.159, 8.016], [10.442, 2.145, 2.49], [2.218, 1.105, 2.902], [8.361, 6.053, 10.53]], "Si": [[1.184, 9.196, 0.962], [2.086, 8.681, 5.757], [6.434, 3.853, 7.597], [1.012, 3.404, 10.541], [0.109, 1.172, 8.576], [1.385, 2.487, 2.838], [4.934, 9.051, 6.998], [6.697, 5.367, 5.07], [8.572, 7.209, 3.541], [3.618, 3.532, 1.504], [3.471, 2.813, 8.433], [3.704, 1.097, 3.586], [9.052, 1.546, 3.07], [2.373, 0.41, 6.231], [4.821, 4.129, 3.433], [8.14, 4.187, 3.481], [1.174, 3.64, 7.751], [10.26, 5.67, 8.94], [5.624, 8.968, 2.815], [7.206, 0.373, 0.781], [0.145, 9.634, 3.887], [2.91, 3.18, 5.299], [3.251, 7.782, 9.936], [3.065, 8.759, 3.126], [7.652, 4.888, 9.617], [10.23, 8.554, 7.727], [5.687, 6.86, 8.986], [5.729, 2.65, 10.01], [9.406, 5.457, 1.1], [4.927, 6.502, 1.44], [2.48, 0.049, 9.241], [4.883, 0.106, 9.339], [1.913, 6.513, 7.382]]}}, "structure_relaxed_by_dft": {"cubic_cell_side_angstrom": 10.554, "positions_angstrom": {"B": [[8.998, 3.313, 7.963], [6.104, 7.84, 4.984], [9.504, 9.766, 10.132], [4.145, 5.79, 5.493], [7.914, 3.045, 1.14]], "Mg": [[8.091, 9.486, 5.132], [7.583, 9.425, 8.363], [7.607, 7.929, 0.556]], "N": [[1.565, 0.588, 7.814], [2.597, 3.259, 6.928], [4.348, 7.877, 2.327], [1.933, 3.308, 1.433], [5.174, 3.017, 8.378], [4.312, 2.592, 2.859], [10.256, 2.615, 7.614], [6.393, 5.34, 8.602], [1.386, 9.179, 2.651], [2.063, 3.48, 9.225], [3.636, 1.225, 9.04], [5.431, 6.507, 5.103], [5.894, 0.978, 10.402], [0.131, 4.99, 0.028], [7.909, 1.687, 1.692], [4.271, 5.02, 2.077], [6.614, 4.096, 6.026], [3.687, 9.383, 9.528], [7.023, 8.138, 3.765], [8.975, 4.613, 8.561], [3.354, 9.548, 6.541], [6.077, 8.97, 5.785], [4.547, 6.769, 10.313], [7.145, 3.488, 10.547], [0.763, 5.279, 7.638], [1.22, 10.061, 5.215], [4.004, 4.472, 4.877], [9.314, 0.065, 3.774], [1.022, 7.885, 6.809], [8.159, 10.069, 10.273], [8.657, 4.139, 1.869], [8.26, 5.702, 4.349], [3.376, 1.505, 5.246], [10.13, 10.027, 8.816], [4.311, 10.062, 3.343]], "O": [[7.728, 2.757, 7.933], [4.373, 3.209, 0.149], [1.614, 3.294, 4.243], [4.878, 7.588, 7.755], [2.07, 7.911, 0.503], [9.315, 6.771, 2.117], [8.862, 8.88, 6.886], [2.447, 6.952, 8.791], [8.517, 2.739, 4.101], [6.847, 7.904, 9.334], [6.573, 9.677, 1.685], [9.746, 8.188, 4.211], [3.137, 6.198, 6.35], [2.709, 7.885, 4.476], [6.504, 6.662, 1.57], [6.448, 4.333, 3.534], [10.142, 9.06, 0.602], [0.107, 2.016, 10.075], [9.989, 7.298, 8.811], [1.64, 10.489, 0.096], [5.719, 10.154, 8.02], [10.434, 2.134, 2.474], [2.225, 1.097, 2.896], [8.354, 6.055, 10.517]], "Si": [[1.169, 9.178, 0.973], [2.085, 8.675, 5.753], [6.42, 3.834, 7.58], [1.008, 3.402, 10.536], [0.105, 1.171, 8.56], [1.385, 2.477, 2.827], [4.923, 9.047, 6.994], [6.694, 5.356, 5.071], [8.577, 7.203, 3.552], [3.619, 3.535, 1.498], [3.458, 2.809, 8.428], [3.713, 1.097, 3.581], [9.044, 1.541, 3.067], [2.379, 0.42, 6.228], [4.826, 4.126, 3.426], [8.149, 4.185, 3.482], [1.163, 3.637, 7.735], [10.251, 5.672, 8.938], [5.636, 8.955, 2.811], [7.203, 0.374, 0.775], [0.146, 9.628, 3.892], [2.91, 3.181, 5.289], [3.239, 7.766, 9.926], [3.071, 8.751, 3.121], [7.646, 4.884, 9.606], [10.223, 8.551, 7.724], [5.68, 6.846, 8.976], [5.72, 2.649, 9.999], [9.401, 5.466, 1.101], [4.925, 6.499, 1.432], [2.462, 0.05, 9.239], [4.865, 0.106, 9.343], [1.9, 6.504, 7.367]]}}, "notes_on_the_results": {"known_limit": "Over the 6 cells of amorphous Si₇₉B₁₃Mg₈ oxynitride with 59% N, 5 of the 32 B atoms have only two neighbours. The learned potential's fast quench often leaves such atoms, so boron's coordination here, and the properties that depend on it, needn't be a real glass's. "}, "run_times": ["melt and quench on the learned potential PET-MAD-S 1.6 (with VASP's single points, to correct its pressure), 6 runs (99 to 104 atoms): 5,242 to 5,944 s each on 4 vCPUs (AMD EPYC).", "r²SCAN+rVV10 relaxation in VASP, 6 runs (99 to 104 atoms): 220 to 457 s each on 16 vCPUs (AMD EPYC, Intel Xeon).", "r²SCAN response to a field in VASP, 4 runs (100 to 104 atoms): 680 to 1,444 s each on 16 vCPUs (AMD EPYC, Intel Xeon).", "r²SCAN+rVV10 force constants in VASP, 4 runs (100 to 104 atoms): 413 to 630 s each on 16 vCPUs (AMD EPYC, Intel Xeon).", "r²SCAN+rVV10 elastic constants in VASP, 6 runs (99 to 104 atoms): 578 to 929 s each on 16 vCPUs (AMD EPYC, Intel Xeon).", "HSE06 levels in VASP, 4 runs (100 to 104 atoms): 111 to 143 s each on 16 vCPUs (AMD EPYC).", "r²SCAN optical spectrum in VASP, 4 runs (100 to 104 atoms): 490 to 582 s each on 16 vCPUs (AMD EPYC)."]}